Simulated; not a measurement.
{"formula": "LaAuZn2Ga", "space_group": "Imm2", "property": "electric field gradients and quadrupole couplings", "method": {"name": "r²SCAN", "program": "dft", "known_error": "These runs use's own PAW data, which differ from the ground state's."}, "notes": ["The gradients are for atoms at rest. Vzz is the tensor's principal value of largest size. A coupling is the size of eQVzz/h, for the isotope's tabulated quadrupole moment Q (Stone, IAEA, INDC(NDS)-0833, 2021). A site's number counts its element's sites in the structure's order.", "Spin–orbit coupling is left out, which can move the gradients at and beside Au. In our tests it moved some heavy elements' by next to nothing, and Bi's in Bi₂Se₃ by over half."], "caution": "Some of these results are doubtful; see the notes after them.", "values": {"sites": {"La": {"Vzz_1e21_V_per_m2": 3.82, "asymmetry": 0.22, "isotope": "139La", "quadrupole_coupling_size_MHz": 19.0, "highest_NQR_line_MHz": 4.06}, "Au": {"Vzz_1e21_V_per_m2": 6.87, "asymmetry": 0.15, "Vzz_axis": "along b", "isotope": "197Au", "quadrupole_coupling_size_MHz": 90.8, "highest_NQR_line_MHz": 45.6}, "Zn1": {"Vzz_1e21_V_per_m2": -0.93, "asymmetry": 0.57, "isotope": "67Zn", "quadrupole_coupling_size_MHz": 2.75, "highest_NQR_line_MHz": 0.782}, "Zn2": {"Vzz_1e21_V_per_m2": -2.33, "asymmetry": 0.64, "isotope": "67Zn", "quadrupole_coupling_size_MHz": 6.87, "highest_NQR_line_MHz": 1.93}, "Ga": {"Vzz_1e21_V_per_m2": 2.38, "asymmetry": 0.36, "isotope": "69Ga", "quadrupole_coupling_size_MHz": 9.84, "highest_NQR_line_MHz": 5.03}}}, "structure": {"cell": {"a": 4.424, "b": 4.405, "c": 10.317}, "sites": [["La", "2a", 0, 0, 0], ["Au", "2b", 0, 0.5, 0.2475], ["Zn", "2a", 0, 0, 0.3794], ["Zn", "2b", 0, 0.5, 0.7501], ["Ga", "2a", 0, 0, 0.6173]], "relaxed_in": "r²SCAN", "starting_structure": "a calculated one from the Alexandria database"}, "ground_state": {"method": "r²SCAN", "program": "dft", "energy_above_hull_meV_per_atom": 38, "magnetic_order": "none"}, "notes_on_the_results": {"notes": ["By Löwdin's projections in the DFT code, Au's d orbitals hold 9.65 electrons, and dxy + dx²−y² − (dxz + dyz)/2 − dz² is −0.04, with z along the axis of Vzz. These counts move charge from anions to cations, so they compare only between sites with like neighbours, and to about 0.03 electron. A positive imbalance makes Vzz more positive, but uneven p orbitals, which aren't counted, often outweigh it.", "The gradient at Au is less sure than the known error says. Those of linear gold(I) were 11 to 38% too small, and those of square-planar gold(III) up to 1.9 mm/s off, most of all where the measured one is near zero.", "At La, Zn1, Zn2 and Ga, a coarser mesh of k-points may change the gradient by up to a quarter, or by 0.04 × 10²¹ V/m² where it is small."]}, "run_times": {"this_property": ["r²SCAN single point with electric field gradients (5 atoms, 3,840 k-points): 83 s on 4 vCPUs (Intel Xeon).", "r²SCAN single point with electric field gradients on a coarser k-mesh as a check (5 atoms, 2,000 k-points): 53 s on 4 vCPUs (Intel Xeon).", "r²SCAN single point (5 atoms, 864 k-points): 38 s on 4 vCPUs (AMD EPYC).", "Together these used 12 vCPU-minutes."]}}